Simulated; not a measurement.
{"formula": "BC9N2Br2Cl5F2", "space_group": "P-1", "property": "orbital make-up of the electronic states", "method": {"name": "r²SCAN+rVV10, with Löwdin's projections of the states", "program": "our DFT code", "known_error": "In our tests on 61 crystals, our DFT code and VASP agreed within 0.05 eV on a centre and 1 point on a share nine times in ten, but another choice of orbitals often changes a share by 10 to 60% of itself, and typically moves a centre by 0.1 eV, or by 0.3 for an early metal's d and 0.7 for a metal's p."}, "notes": ["Our DFT code projects the states on free atoms' orbitals, made orthogonal by Löwdin's method, and our own script averages over energy, so counts and shares are approximate.", "A shell's centre is the mean energy of the middle 80% of its filled states, over all its element's atoms, and its marks are the means around their 10% and 90% points. Its count includes its share of the bonds, so a formally empty shell has one too.", "Energies are from the valence-band top, and states are counted down to −12 eV. A shell may have gaps between its marks, so its centre is a mean and needn't be a level. Weight in a distant band can pull a mark far out, and the centre too.", "The shares of the highest filled and the lowest empty state are means over any states that are degenerate with them. Those within 0.3 eV can differ, since a flatter band nearby can outweigh that state.", "The rest of the states lies in shells that aren't named, such as most elements' outer s, or in no orbital, as between the atoms.", "These states are calculated without spin–orbit coupling, which would split Br 4p."], "caution": "Some of these results are doubtful; see the notes after them.", "values": {"filled_shells": {"B 2p": {"electrons_per_atom": 1.0, "centre_eV": -7.0, "lower_mark_eV": -9.6, "upper_mark_eV": -5.5}, "C 2p": {"electrons_per_atom": 2.4, "centre_eV": -5.7, "lower_mark_eV": -9.9, "upper_mark_eV": -0.9}, "N 2p": {"electrons_per_atom": 3.5, "centre_eV": -6.08, "lower_mark_eV": -10.0, "upper_mark_eV": -1.5}, "Br 4p": {"electrons_per_atom": 4.9, "centre_eV": -2.84, "lower_mark_eV": -6.1, "upper_mark_eV": -0.9}, "Cl 3p": {"electrons_per_atom": 5.0, "centre_eV": -3.84, "lower_mark_eV": -7.3, "upper_mark_eV": -1.7}, "F 2p": {"electrons_per_atom": 5.5, "centre_eV": -4.76, "lower_mark_eV": -7.4, "upper_mark_eV": -3.1}}, "shares_within_0.3_eV_of_the_valence_band_top_percent": {"C 2p": 69, "Cl 3p": 23, "Br 4p": 5, "N 2p": 1, "the rest": 1}, "shares_within_0.3_eV_of_the_conduction_band_bottom_percent": {"C 2p": 71, "Cl 3p": 12, "N 2p": 7, "Br 4p": 6, "the rest": 3}, "shares_of_the_highest_filled_state_percent": {"C 2p": 71, "Cl 3p": 24, "Br 4p": 4, "N 2p": 1, "the rest": 1}, "shares_of_the_lowest_empty_state_percent": {"C 2p": 71, "Cl 3p": 12, "N 2p": 7, "Br 4p": 5, "B 2p": 1, "F 2p": 1, "the rest": 3}}, "structure": {"cell": {"a": 8.784, "b": 9.033, "c": 9.602, "alpha": 97.52, "beta": 105.86, "gamma": 107.38}, "sites": [["B", "2i", 0.2339, 0.0172, 0.2896], ["C", "2i", 0.228, 0.7963, 0.0853], ["C", "2i", 0.3391, 0.7478, 0.0255], ["C", "2i", 0.3483, 0.675, 0.4552], ["C", "2i", 0.3777, 0.2478, 0.5249], ["C", "2i", 0.3964, 0.8999, 0.6766], ["C", "2i", 0.4424, 0.8104, 0.5757], ["C", "2i", 0.4623, 0.6388, 0.3935], ["C", "2i", 0.4851, 0.9666, 0.214], ["C", "2i", 0.5008, 0.8551, 0.1046], ["N", "2i", 0.3142, 0.9247, 0.1988], ["N", "2i", 0.3885, 0.1459, 0.4161], ["Br", "2i", 0.1195, 0.5583, 0.3782], ["Br", "2i", 0.3091, 0.1576, 0.9377], ["Cl", "2i", 0.0164, 0.712, 0.0219], ["Cl", "2i", 0.1908, 0.8464, 0.6668], ["Cl", "2i", 0.1961, 0.2347, 0.5579], ["Cl", "2i", 0.2846, 0.586, 0.8868], ["Cl", "2i", 0.42, 0.4869, 0.2489], ["F", "2i", 0.1429, 0.0906, 0.2008], ["F", "2i", 0.1347, 0.9146, 0.3503]], "relaxed_in": "r²SCAN+rVV10", "starting_structure": "a measured one from the Crystallography Open Database"}, "ground_state": {"method": "r²SCAN+rVV10", "program": "our DFT code", "energy_above_hull_meV_per_atom": 133, "magnetic_order": "none"}, "notes_on_the_results": {"notes": ["What a shell has below the lowest energy that is counted, as in the 2s bands of N, O and F, is left out, so its count can be short. That limit may run through a band here, so the marks and centres of N 2p may depend on it.", "The remaining notes are on the crystal's structure and ground state.", "In our tests on crystals of molecules, so narrow a gap in r²SCAN+rVV10 was typically 25 to 40% narrower than HSE06's, which may itself be too narrow."]}, "run_times": {"this_property": ["Our DFT code, r²SCAN+rVV10 single point with density of states (42 atoms, 36 k-points, 7×7×7 k-mesh for the density of states): 5.7 min on 16 vCPUs (Intel Xeon)."]}}